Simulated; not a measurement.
{"formula": "ScFeRu", "space_group": "Imma", "property": "magnetic ground state among collinear orders", "method": {"name": "r²SCAN", "program": "dft", "known_error": "On metals of V to Ni other than oxides and halides in our tests, it told rightly whether a magnet has a net moment or is an antiferromagnet in 82 of 96, made strong magnets' net moments 14% too large on average, and gave moments to 13 of 22 that have no magnetic order. Its competing phases and elements may have used any of our builds. Put on one zero, their energies agreed within 0.13 meV per atom in nine of ten, but about one magnetic run in fifty ended in another state."}, "notes": ["The moments are spins alone, and a site's is that within a sphere whose radius is about 0.4 of its atom's shortest bond.", "Moments that are too large can reverse the polarisation's sign, as they do in iron.", "r²SCAN puts the magnetic metals Cr, Fe and Co too low in energy beside many of their compounds, so one that has been made can seem unstable, most of all where that element is among its competing phases.", "In our tests r²SCAN made most magnetic metals' net moments too large, a few by over half. A weak moment can be several times too large, and even a large one may not be real."], "caution": "Some of these results are doubtful; see the notes after them.", "values": {"magnetic_order": "ferromagnetic", "kind_of_order_is_decided_in_this_method": true, "net_moment_μB_per_formula_unit": 2.53, "magnetisation_T": 0.63, "site_moments_μB": {"Sc": -0.44, "Fe": 2.74, "Ru": 0.64}, "spin_polarisation_at_fermi_level_percent": -5, "list_of_orders": [{"order": "parallel spins", "energy_meV_per_magnetic_atom": 0}, {"order": "spins opposed in none of the Fe–Fe pairs at 2.51 Å, 1/4 at 4.42 Å and half at 5.20 Å", "energy_meV_per_magnetic_atom": 58}, {"order": "spins opposed in none of the Fe–Fe pairs at 2.51 Å, half at 4.42 Å and all at 5.20 Å", "energy_meV_per_magnetic_atom": 84}, {"order": "spins opposed in none of the Fe–Fe pairs at 2.51 Å, all at 4.42 Å and none at 5.20 Å", "energy_meV_per_magnetic_atom": 163}, {"order": "spins opposed in all of the Fe–Fe pairs at 2.51 Å, all at 4.42 Å and none at 5.20 Å", "energy_meV_per_magnetic_atom": 174}]}, "structure": {"cell": {"a": 5.026, "b": 5.199, "c": 7.145}, "sites": [["Sc", "4e", 0, 0.25, 0.6263], ["Fe", "4c", 0.25, 0.25, 0.25], ["Ru", "4a", 0, 0, 0]], "relaxed_in": "r²SCAN", "starting_structure": "a calculated one from the Alexandria database"}, "ground_state": {"method": "r²SCAN", "program": "dft", "energy_above_hull_meV_per_atom": 34}, "notes_on_the_results": {"notes": ["By their coarse meshes of k-points, the list's energies can be several meV off.", "The polarisation is averaged over about 0.1 eV, and is negative since it favours the minority spin.", "The opposed moments on Sc are too small to count in the order's name, and over 0.5 μB they would make it ferrimagnetic.", "This is the lowest state found from 12 collinear starts. The list's distances and energies, per Fe, are from rougher runs with fewer k-points, on the structure relaxed from parallel spins. With the two compared states relaxed and with the full k-points, the best other state of short period (spins opposed in none of the pairs at 2.51 Å, half at 4.42 Å and all at 5.20 Å) lies 77 meV per Fe higher. An order that turns over less often, as with two layers up and two down, or unevenly, as with one spin in four, lies closer to parallel spins, at +58 meV per Fe in the rougher runs, but isn't counted as the best other state. The list leaves out further states, from +164 up."]}}